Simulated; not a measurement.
{"material": "amorphous Hf₇₆Si₁₇Al₇ oxide", "nominal_atomic_percent": {"Al": 2.36, "Hf": 25.63, "O": 66.27, "Si": 5.73}, "how_its_cells_were_made": "The learned potential PET-MAD-S 1.6 cooled 6 melts of about 101 atoms (starting temperature 4200 to 4400 K) at 92 to 97 K/ps, with its pressure corrected to DFT's, to 45% of their starting temperature, and then to 300 K in a few ps. VASP, in r²SCAN+rVV10 without spin, then relaxed each glass's atoms and volume at 0 K. Springs kept the hot anions from pairing. So fast a quench leaves more disorder than a real glass has, and the composition may really crystallise or unmix.", "cell": "Number 3 of 6. One cell's values scatter about the glass's.", "atoms_in_the_cell": {"Al": 2, "Hf": 26, "O": 67, "Si": 6}, "structure": {"method": "A learned potential's quench, last relaxed in r²SCAN+rVV10 by our DFT code.", "cubic_cell_side_angstrom": 10.931, "positions_angstrom": {"Al": [[6.08, 4.46, 7.12], [10.51, 3.29, 3.99]], "Hf": [[8.81, 8.48, 2.89], [1.94, 10.2, 3.67], [8.17, 5.05, 4.62], [2.34, 8.07, 6.99], [5.45, 8.13, 8.05], [2.89, 3.42, 7.25], [1.25, 7.18, 4.17], [2.58, 9.67, 9.81], [8.77, 0.04, 10.1], [5.5, 3.5, 2.26], [1.95, 2.02, 0.98], [9.26, 10.56, 5.44], [0.69, 4.99, 9.7], [2.44, 4.24, 3.55], [8.95, 2.52, 7.61], [5.39, 0.1, 0.88], [7.02, 4.49, 10.25], [0.66, 0.58, 8.24], [2.52, 7.04, 1.16], [10.2, 0.53, 2.4], [7.28, 1.51, 3.81], [10.41, 8.32, 10.62], [8.88, 5.52, 1.61], [10.79, 5.17, 6.59], [6.14, 0.88, 7.49], [4.76, 6.14, 5.02]], "O": [[0.84, 6.93, 6.31], [6.35, 1.63, 1.98], [4.43, 4.59, 6.61], [9.38, 1.9, 3.77], [9.16, 6.42, 6.03], [0.86, 2.79, 2.78], [7.25, 7.8, 7.26], [2.16, 5.63, 10.77], [7.96, 0.64, 8.38], [10.5, 10.04, 9.54], [10.14, 1.71, 9.24], [5.48, 7.53, 3.76], [1.36, 0.34, 1.93], [4.4, 1.68, 6.65], [4.21, 9.93, 10.69], [9.77, 4.42, 0.11], [6.23, 5.24, 8.66], [7.01, 2.96, 7.19], [9.78, 7.27, 1.32], [3.26, 0.39, 4.5], [6.95, 8.17, 1.49], [3.36, 8.07, 8.77], [7.1, 10.73, 0.12], [5.25, 2.01, 4.14], [7.81, 6.32, 10.75], [10.44, 7.98, 3.82], [9.81, 9.79, 1.38], [6.59, 5.48, 5.75], [9.59, 9.09, 6.78], [1.51, 8.48, 0.09], [9.56, 1.57, 0.71], [10.03, 0.98, 6.75], [4.56, 4.78, 3.47], [4.44, 7.26, 1.38], [8.42, 8.78, 10.18], [0.7, 4.41, 4.9], [2.1, 8.84, 5.16], [0.68, 3.05, 10.7], [5.09, 9.75, 2.38], [1.54, 2.0, 7.29], [8.45, 10.62, 3.33], [2.12, 8.41, 2.72], [5.9, 7.93, 9.96], [9.64, 4.56, 3.15], [10.07, 4.16, 8.22], [7.08, 4.54, 1.42], [1.8, 0.64, 9.97], [8.12, 8.7, 4.88], [3.9, 1.54, 0.34], [5.53, 1.59, 9.29], [7.15, 3.53, 3.77], [5.29, 3.63, 0.04], [9.38, 3.73, 5.74], [2.79, 5.95, 4.8], [0.07, 10.69, 4.21], [1.77, 9.85, 7.81], [1.57, 4.86, 7.83], [3.39, 3.18, 9.16], [10.78, 6.75, 9.46], [3.3, 3.2, 2.0], [2.92, 2.94, 5.07], [7.41, 0.65, 5.68], [5.41, 10.02, 7.7], [8.27, 2.98, 9.8], [8.06, 6.52, 3.24], [4.26, 7.52, 6.46], [1.59, 5.87, 2.54]], "Si": [[3.98, 1.71, 5.07], [8.53, 7.94, 6.3], [9.87, 2.8, 10.54], [5.42, 8.16, 2.3], [7.23, 7.85, 10.78], [4.5, 2.5, 10.08]]}}, "density": {"method": "The volume that VASP's r²SCAN+rVV10 gave after the learned potential's quench.", "known_error": "It was 4% from the measured density (root mean square) in 45 oxide glasses and dense films.", "g_per_cm3": 7.55}, "thermal_conductivity": {"method": "Calculated by the harmonic theory of Allen and Feldman, in r²SCAN+rVV10 without spin, by our plane-wave PAW DFT code. That relaxed the cell's atoms again at its volume, to 0.003 eV/Å, and found its force constants by perturbation theory, at 500 eV and Γ. They were interpolated to 4×4×4 wavevectors, with the long-ranged forces of the Born charges. A mode's diffusivity sums its couplings to the others by the heat flux, and we gave that sum's delta function a Gaussian's standard deviation of 1.2 meV, which is four spacings of the lower half of the modes. The modes have Bose–Einstein statistics, and the structure is frozen at every temperature. Anharmonicity, the long free paths of sound waves, any electrons' heat and a film's interfaces are left out.", "known_error": "It usually reads low, and it failed its check on films. For about 55 bulk oxide glasses at room temperature, it gave a median 0.8 of the measured value, and 0.65 to 1.1 for eight in ten. About a quarter of those were measured as diffusivities, which we multiplied by our own heat capacities. For 19 oxide and nitride films the median was 0.8 too, but that range was 0.5 to 1.6, and it predicted the changes between one laboratory's films no better than assuming none. In–Zn and In–Ga–Zn oxides read 0.45 to 0.75, and no oxide of Hf or Zr could be checked. Other temperatures are nearly unchecked, and the cold values can be much lower still, as Si₃N₄'s was at 100 K.", "at_300_k_w_per_m_k": 0.694, "along_x_y_and_z_at_300_k_w_per_m_k": [0.696, 0.72, 0.666], "by_temperature_w_per_m_k": {"100 K": 0.355, "150 K": 0.479, "200 K": 0.572, "250 K": 0.642, "300 K": 0.694, "400 K": 0.762, "500 K": 0.802, "600 K": 0.826}}, "dielectric_response": {"method": "Perturbation theory in r²SCAN+rVV10 by our DFT code, on a shifted 2×2×2 mesh, with the ions' part from the harmonic modes at Γ. One soft mode can dominate that part in a cell.", "known_error": "These weren't themselves checked against measurements. In 356 oxide cells both constants were a median 2% above those of a method in VASP, whose static constant erred by about 25% against measured oxides. That one was 1.6 to 1.8 times too high for five of nine films with much La or Zr, and only 0.4 to 0.6 of the four highest measured constants, those of Nb₂O₅, SrTa₂O₆, LaLuO₃ and a bismuth borate.", "electronic_dielectric_constant": 3.77, "static_dielectric_constant": 13.7, "mean_born_charges_e": {"Al": 2.93, "Hf": 4.88, "O": -2.31, "Si": 3.64}}, "run_times": ["r²SCAN+rVV10 relaxation, perturbation theory with a field and Allen–Feldman sums in our DFT code (101 atoms): 774 s on 16 vCPUs (AMD EPYC)."]}